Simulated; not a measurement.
{"title": "the first reaction of H• near the Ge–Si back bond of (*Si)₂GeF₂, on Si₀.₅Ge₀.₅(100)-(2×1), with one F on each dimer atom (after 1 F₂), at site 3", "sort": "an etchant's first reaction at a bond", "process": "chemical etching, by neutral molecules or atoms in a vacuum, with no ions, light or solvent", "equation": "the surface + H(g) → H (on its neighbour Si47), with the surface's Ge38–Si47 parted", "notation": "A star marks an atom that is bound to the rest of the solid, a dot a dangling bond, and (g) one molecule or atom in the gas.", "surface": "Si₀.₅Ge₀.₅(100)-(2×1), with one F on each dimer atom. It was made from the H-ended face, with F in place of each H. The surface had already been through (*Si)₂(*SiF)GeF + F₂(g) → (*Si)₂GeF₂ + *SiF₂. Each earlier step gave the lowest such product that a search found, whatever its barrier.", "molecules": ["H, hydrogen atom"], "method": {"slab": "The slab was cut from the bulk crystal, with 7 atomic layers and an H-capped back. The lowest 2 layers and their H are held. For this record DFT relaxed all but the 32 held atoms of the slab's 82 (Ge₂₈Si₂₈H₁₆F₁₀), in a periodic cell of 11.07 by 11.07 Å at 90° (1.22 nm²) that is 25 Å high.", "dft": "Plane-wave PAW DFT, with a cutoff of 570 eV (around which the plane waves fade out), a 2×2 mesh of k-points shifted from Γ by 0.5 and 0.5 of a step, Gaussian smearing of 0.01 eV and a dipole correction. Each gas is one molecule in a box, at the same cutoff. Structures were converged on r²SCAN+rVV10's own forces, to 0.03 eV/Å unless a doubt says otherwise, by our optimiser, in which a learned potential only chooses the next point. Each energy is then a single point with a search for lower electronic states, magnetic ones included. The values in HSE06-D3(BJ), rev-vdW-DF2 and RPBE are such single points on r²SCAN+rVV10's structures, and not those methods' own minima or saddles. RPBE has no dispersion term, so can put a state that dispersion binds, as it does a large adsorbed molecule, far too high.", "search": "Paths were searched with the potential PET-MAD (PET-MAD-S 1.6, learned from r²SCAN without spin), with D3(BJ) added. From 3 choices of reacting atoms it relaxed 80 poses with the bonds half made, tried to climb from 5 of them to saddles, and drove the bonds from 10 other starts, and found 4 paths, repeats included. The choices were of these sorts: at the reacting atom; at its neighbour. One of the lowest paths was then tried in DFT. A lower path, or another reaction altogether, may exist. Any barrier between the gas and the path's start wasn't searched for in DFT. Beside those counts, a second search from 26 new starts, with another learned potential, offered DFT no further path. Paths that begin after some other reaction were refused.", "clusters": "A value “on a cluster” is the slab's in HSE06-D3(BJ), plus the named method's less HSE06-D3(BJ)'s on H19Ge6Si3, which is cut from each structure around the reacting atoms, with H on its 18 cut bonds. A gas is its own cluster. Those runs are the DFT code's, all-electron and scalar-relativistic, with the functionals in x2c-TZVPPall with added diffuse functions, and with no counterpoise correction. Whatever the cluster leaves out, such as most of a molecule's binding by dispersion, stays the hybrid's. As a test of the cut, the change from r²SCAN+rVV10 to HSE06-D3(BJ) in the reaction energy differs by 0.04 eV between cluster and slab, or 4% of that value.", "zero_point_terms": "They are harmonic, from the vibrations of 6 atoms at and around the reacting bonds, with all the others held.", "warnings": "The optimiser's points go through the program's interface for dynamics, which can warn of a trajectory's energy whenever the search jumps to an unrelated structure. A real change of electronic state at a given structure shows against its single point, and is then listed as a doubt."}, "known_errors": ["For five abstractions of H from silanes and germane by H or Br atoms in the gas, whose measured activation energies are 0.03 to 0.22 eV, r²SCAN+rVV10 and HSE06-D3(BJ) gave no barrier, and CCSD(T) on r²SCAN+rVV10's paths was 67% too low, so all missed our mark. The highest step of one atom's removal didn't predict the measured activation energies of eight whole etches of Si and SiO₂, and missed our mark. Three of those, all by halogens or their atoms, had a stage for which no path to a stable product was found, and the other five were off by 0.8 eV on average (about 80%).", "In a random 44 steps with a whole barrier, a harder search from another seed moved that by a mean 0.04 eV (3%), and lowered no highest saddle by over 0.05 eV, but in two it found only a barrier 0.3 or 0.5 eV (5 or 48%) higher. Of eight with a partial or stray path, it lowered one by 1.05 eV (75% of those barriers' mean). Of 11 with no barrier, it gave a saddle in one. ", "Energies are electronic ones, extrapolated to no smearing, with no zero-point, thermal or entropy terms and no spin–orbit coupling. They hold for this slab and coverage, and the slab's size wasn't varied for this case.", "A surface that earlier steps prepared may not be in its lowest form. ", "Only this bond was searched, so the etchant may react more easily at another. "], "doubts": ["Semilocal DFT spreads an unpaired electron too widely, which usually lowers a radical's barriers, and can remove them.", "The alloy is one random arrangement, with each layer half Ge and every dimer Si–Ge, whereas Ge gathers at a real face.", "Some of these results are doubtful; see the notes after them."], "reacting_bonds": {"mechanism_searched": "A search for the cleavage of just this bond found no path from the whole etchant and surface. So this one asked only for the radical's binding to either of its atoms, and the equation tells what followed.", "how_the_search_began": "at its neighbour", "bonds_to_form": ["Si47–H83"]}, "outcome": "No barrier was found along this path. DFT followed it downhill to the reacted state. It starts 0.05 eV below the reactants apart, with the gas's nearest atom 2.7 Å from one of the surface's.", "values": [{"quantity": "barrier from the path's start to its end", "definition": "No saddle was found, in r²SCAN+rVV10. The other methods didn't test that.", "eV": {"r²SCAN+rVV10": 0.0}}, {"quantity": "reaction energy", "definition": "The energy of the path's end less that of the reactants apart. It's negative where the step releases energy. The product is the minimum in which this path ends, and may not be the lowest.", "eV": {"r²SCAN+rVV10": -1.05, "HSE06-D3(BJ)": -0.9, "RPBE": -0.95, "ωB97M-V on a cluster": -0.96}, "zero_point_term_to_add_eV": {"r²SCAN+rVV10": 0.18}}], "notes": ["RPBE's values are less sure, since the program warned of the path's end (changed spin)."], "states": {"about": "All of these are r²SCAN+rVV10's, unless a key names another method. An atom's number is its place in the cell, and a bonded neighbour is any atom within about 1.3 times the sum of the covalent radii, which at a saddle can be a mere contact. Energies count from the surface before the step, with any arriving gas far away. Stiff vibrations are the harmonic ones above 1300 cm⁻¹, of the atoms around the reacting bonds alone. Bader's charges are left out where their basins were doubtful, and on a slab with covalent bonds between like atoms, where their signs can mislead. Löwdin's are on another scale, and are too positive by the electrons that their orbitals miss, as their mean shows. Atoms' moments are Hirshfeld's. A slab's gap and edges are those of the whole thin slab at its k-points, surface states and underside included, so they aren't the material's own. Those points omit Γ, so they can overstate even the slab's gap, and serve only to compare states. The dipole is the whole cell's, and is positive where its positive end is on top.", "in_order": [{"state": "the surface before the step", "is": "a minimum", "bonded_neighbours_Å": {"Si47": "Si55 2.35, Ge38 2.39, Ge50 2.39, Ge39 2.40"}, "loewdin_charges_e": {"Si47": 0.0, "mean of all atoms": 0.04}, "gap_eV": {"r²SCAN+rVV10": 1.4, "HSE06-D3(BJ)": 1.83}, "band_edges_from_the_vacuum_eV": {"r²SCAN+rVV10": {"highest_filled": -7.02, "lowest_empty": -5.62}, "HSE06-D3(BJ)": {"highest_filled": -7.37, "lowest_empty": -5.55}}, "dipole_e_Å": -1.4}, {"state": "the arriving gas", "is": "an atom of H", "bonded_neighbours_Å": {"H83": "none"}, "loewdin_charges_e": {"H83": 0.0, "mean of all atoms": 0.0}, "moments_muB": {"molecule": 1.0, "H83": 1.0}}, {"state": "the path's start", "is": "no minimum, but the point from which DFT's free relaxation began, as the potential's search placed it", "energy_eV": -0.05, "lengths_Å": {"Si47–H83": 4.37}}, {"state": "the path's end", "is": "a minimum", "energy_eV": -1.05, "lengths_Å": {"Si47–H83": 1.52}, "stiff_vibrations_per_cm": [2013], "bonded_neighbours_Å": {"Si47": "H83 1.52, Si55 2.35, Ge50 2.39, Ge39 2.43", "H83": "Si47 1.52"}, "loewdin_charges_e": {"Si47": 0.05, "H83": -0.03, "mean of all atoms": 0.04}, "moments_muB": {"cell": 1.0, "Ge38": 0.36}, "gap_eV": {"r²SCAN+rVV10": 0.46, "HSE06-D3(BJ)": 0.75}, "dipole_e_Å": -1.44, "other_bonds_since_the_reactants": "Ge38–Si47 parted"}]}, "structures": {"about": "Positions in Å of the reacting groups and the atoms that hold them, with the vacuum along +z. The minima and saddles are r²SCAN+rVV10's. The slab is periodic in its plane, so two bonded atoms may be printed a cell apart.", "the path's start": "Ge38 11.03 8.29 12.43; Ge39 8.35 11.10 12.60; Si47 9.80 9.71 13.91; Ge50 8.17 8.42 15.10; Si55 11.59 10.64 15.11; H83 8.95 10.95 18.02", "the path's end": "Ge38 10.99 8.35 12.46; Ge39 8.35 11.08 12.61; Si47 9.52 10.14 14.51; Ge50 8.06 8.39 15.23; Si55 11.73 10.61 15.20; H83 8.96 11.13 15.51"}, "notes_on_the_results": {"doubts": ["By the path's end, Ge38–Si47 parted too. The search didn't ask for that, and the energies include it."]}, "run_times": ["r²SCAN+rVV10 relaxation, with the learned potential PET-MAD choosing the steps, 10 runs (80 to 83 atoms): 42 to 1,142 s each on 16 vCPUs (AMD EPYC, Intel Xeon, Intel Xeon 6975P-C).", "r²SCAN+rVV10 single point, with a search for lower electronic states, 12 runs (80 to 83 atoms): 64 to 477 s each on 16 vCPUs (AMD EPYC, Intel Xeon, Intel Xeon 6975P-C).", "search for the lowest product with the learned potential PET-MAD and D3(BJ), 2 runs (82 to 83 atoms): 257 to 378 s each on 16 vCPUs (AMD EPYC).", "r²SCAN+rVV10 relaxation of a molecule in the DFT code, with the learned potential PET-MAD choosing the steps, 2 runs (1 to 2 atoms): 16 to 28 s each on 8 vCPUs (AMD EPYC).", "r²SCAN+rVV10 single point of a molecule in the DFT code, with a search for lower electronic states, 2 runs (1 to 2 atoms): 18 to 33 s each on 8 vCPUs (AMD EPYC).", "relaxations with the learned potential PET-MAD and D3(BJ) (82 atoms): 176 s on 8 vCPUs (Intel Xeon).", "search for the step's paths with the learned potential PET-MAD and D3(BJ), 2 runs (83 atoms): 309 to 2,886 s each on 16 vCPUs (AMD EPYC, Intel Xeon).", "starts for a second search with the learned potential PET-MAD and D3(BJ), 2 runs (83 atoms): 91 to 229 s each on 8 vCPUs (Intel Xeon).", "searches for saddles and their ends with a learned potential, and not DFT, 2 runs (83 atoms): 27 to 42 s each on one shared H100.", "rev-vdW-DF2 single point of a molecule in the DFT code, with a search for lower electronic states (1 atoms): 14 s on 8 vCPUs (AMD EPYC).", "RPBE single point of a molecule in the DFT code, with a search for lower electronic states (1 atoms): 9 s on 8 vCPUs (AMD EPYC).", "HSE06-D3(BJ) single point of a molecule in the DFT code, with a search for lower electronic states (1 atoms): 10 s on 8 vCPUs (AMD EPYC).", "rev-vdW-DF2 single point, with a search for lower electronic states, 4 runs (82 to 83 atoms): 96 to 268 s each on 16 vCPUs (AMD EPYC, Intel Xeon, Intel Xeon 6975P-C).", "RPBE single point, with a search for lower electronic states, 4 runs (82 to 83 atoms): 78 to 229 s each on 16 vCPUs (AMD EPYC, AMD EPYC 9755, Intel Xeon).", "HSE06-D3(BJ) single point, with a search for lower electronic states, 3 runs (82 to 83 atoms): 18 to 23 s each on one H200.", "r²SCAN+rVV10 force constants by finite differences in the DFT code, 4 runs (82 to 83 atoms): 359 to 1,087 s each on 16 vCPUs (AMD EPYC, Intel Xeon).", "r²SCAN+rVV10 force constants by finite differences in the DFT code (1 atoms): 32 s on 8 vCPUs (AMD EPYC).", "r²SCAN+rVV10 search for saddles and their ends in the DFT code, with the learned potential PET-MAD choosing the steps (83 atoms): 482 s on 16 vCPUs (AMD EPYC).", "single points of a molecule or a capped cluster in HSE06-D3(BJ), ωB97M-V, r²SCAN+rVV10, in a triple-zeta basis, in the DFT code, 3 runs (1 to 28 atoms): 4 to 116 s each on 8 vCPUs (AMD EPYC, Intel Xeon).", "search for open lines to the bond with the learned potential PET-MAD and D3(BJ) (83 atoms): 396 s on 16 vCPUs (AMD EPYC).", "r²SCAN+rVV10 search for a direct attack in the DFT code, with the learned potential PET-MAD choosing the steps, 5 runs (83 atoms): 686 to 5,659 s each on 16 vCPUs (AMD EPYC, Intel Xeon).", "search for an intact product with the learned potential PET-MAD and D3(BJ) (83 atoms): 312 s on 16 vCPUs (Intel Xeon).", "HSE06-D3(BJ) single point, with a search for lower electronic states (83 atoms): 20 s on one H100."]}